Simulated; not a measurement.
{"step": "SiCl3OH* → SiCl3* + OH*", "face": "tetragonal MoSi₂(110)", "about": "Part of a network of reactions for the thermal atomic layer deposition of MoSi2 on itself. The slab was cut from the crystal at rev-vdW-DF2's lattice (a = 3.215, c = 7.867 Å), and is 6.8 Å thick, with its lowest 50% of atoms held and Mo and Si outermost. In rev-vdW-DF2 its surface energy is 8% above that of the lowest face that was tried, (112), at chemical potentials midway between those of the film's equilibria with its two neighbouring solids. In rev-vdW-DF2's tests of this slab with Cl, CO and an adatom, a finer k-mesh than the energies' moved an energy of adsorption by up to 0.005 eV (0.2%), a wider cell (where the site was the same) by 0.007 eV (0.3%), and more held layers by 0.04 eV (2.1%), where the percentages are of those energies' mean size. The film is taken to be this form of the crystal, though it may grow in another, or be amorphous.", "method": "Plane-wave PAW DFT in our DFT code. rev-vdW-DF2 made the structures and vibrations, from starts that learned potentials proposed, and r²SCAN+rVV10, optB88-vdW and RPBE are single points on those structures. optB88-vdW is close kin to rev-vdW-DF2, so their agreement shows little, and RPBE has no dispersion, so it binds large fragments too weakly. A star marks what is adsorbed. Each fragment is alone in its cell on a clean face, where a film that grows is crowded and rough. Energies are electronic, with no zero-point energy unless they say so. The slab is Mo28Si56, with its lowest 42 atoms held, in a cell of 1.25 nm² by 25 Å, with a dipole correction. Its k-mesh is 2×2 shifted for structures and 3×3 for energies, which are extrapolated from a Gaussian smearing of 0.2 eV. Each energy had a search for lower electronic states. rev-vdW-DF2's also tested for a magnet, and the other methods have spin only where it found one. Wavenumbers are with the slab held still, so by the reduced mass the stretch of a bond to one of its atoms is too low, by up to about half where that atom is much the lighter. Reactants and products are each at their lowest found, and apart, from runs that aren't among those timed here. For a metal complex that any cycle doses, a whole silane, H2, O2, O3 and N2O, that is only among the forms in which it lands from the gas. Free molecules and solids were relaxed in rev-vdW-DF2 too, in cells and meshes of their own, and each method has one cutoff for them and the slab. Atoms count as bonded within 1.22 times the sum of their covalent radii plus 0.1 Å, and hollows of different stacking aren't told apart.", "search": "The learned potential PET-MAD began 18 scans and 40 guesses with the bonds half made, and refined the lowest, which it also tried at 24 other places. Another learned potential climbed from 32 copies of the lowest tops. DFT tried 4 of the lowest paths, and a lower one may exist. Moves between sites and conformers are taken to be faster than the step. One calculator jumped between all these structures, which is the likely cause of any warning on its trajectory's energy.", "known_errors": ["Against 15 barriers of small molecules on Ru, Rh, Ir and NiAl, derived from measurements (three are those of functionals that match molecular beams, one of them RPBE), the mean absolute error was 0.41 eV (46% of the mean size) in rev-vdW-DF2, 0.50 (55%) in r²SCAN+rVV10, 0.35 (39%) in optB88-vdW and 0.16 (18%) in RPBE. On average rev-vdW-DF2 put the 7 from the gas 0.56 eV (77%) too low, the 5 splittings on the surface 0.29 eV (31%) too low and the 3 recombinations 0.28 eV (22%) too high. In rev-vdW-DF2, 29 differences between them of over 0.2 eV (0.87 on average) were 58% off, and 86% had the right sign. So rev-vdW-DF2 missed our pass mark (0.2 eV and 25%, with differences under 50% off and 85% right in sign). RPBE met it. Trends between faces are barely tested. No measured case had a halogen, a precursor or a large ligand, or was on Mo or a silicide.", "A random 162 steps were searched again on PET-MAD alone, about three times as hard and from another seed. In rev-vdW-DF2 its top was over 0.1 eV lower (about 14% of a typical barrier) in 24, and that much higher in 11. Only 10 of the lower ones were converged saddles that lead to the products, and those were at most 0.5 eV lower.", "As a test of the program alone, VASP made r²SCAN+rVV10 single points on the same structures for 1099 steps of smaller fragments without spin. Its barriers differed from our DFT code's by a mean 0.004 eV (0.6% of their mean size), and by at most 0.03."], "outcome": "The top is a saddle that was converged on DFT's forces, with a negative curvature along its mode. DFT relaxations from its two sides gave the structures before and after it. Those could stop at 0.05 eV/Å, so either may be a shelf and no true minimum.", "top_above_the_reactants_eV": {"rev-vdW-DF2": 0.97, "r²SCAN+rVV10": 0.94, "optB88-vdW": 0.92, "RPBE": 0.81, "range": "0.16 eV, 18% of their mean size (0.05 eV without RPBE)"}, "top_above_the_free_molecule_eV": {"rev-vdW-DF2": -0.77, "r²SCAN+rVV10": -0.63, "optB88-vdW": -0.84, "RPBE": 0.51, "range": "1.35 eV, 196% of their mean size (0.21 eV without RPBE)", "signs": "differ, but only by RPBE's"}, "reaction_energy_eV": {"rev-vdW-DF2": 0.17, "r²SCAN+rVV10": 0.21, "optB88-vdW": 0.22, "RPBE": 0.16, "range": "0.06 eV, 32% of their mean size (0.05 eV without RPBE)", "signs": "agree"}, "rates": {"about": "By transition-state theory, at kT/h over the highest in free energy of the top and the two sides, with no tunnelling, diffusion or count of equivalent paths. Where two fragments meet, a constant is per site, and is to be multiplied by both coverages. The adsorbate's atoms vibrate harmonically on a rigid slab, with imaginary modes and those under 50 cm⁻¹ raised to that, which understates the entropy of what is loosely bound.", "°C": [200, 300, 400], "forward": {"rev-vdW-DF2_zero_point_change_to_the_top_eV": -0.01, "rev-vdW-DF2_prefactor_over_the_top_at_300_°C_per_s": "2.1e+12", "log10_rate_constant_per_s": {"rev-vdW-DF2": [2.1, 3.9, 5.2], "r²SCAN+rVV10": [2.4, 4.1, 5.3], "optB88-vdW": [2.6, 4.3, 5.5], "RPBE": [3.8, 5.3, 6.3], "range": [1.7, 1.4, 1.1], "range_without_RPBE": [0.5, 0.4, 0.3]}}, "backward": {"rev-vdW-DF2_zero_point_change_to_the_top_eV": -0.01, "rev-vdW-DF2_prefactor_over_the_top_at_300_°C_per_s": "7.9e+12", "log10_rate_constant_per_s": {"rev-vdW-DF2": [4.5, 6.0, 7.1], "r²SCAN+rVV10": [5.2, 6.5, 7.5], "optB88-vdW": [5.5, 6.8, 7.7], "RPBE": [6.0, 7.2, 8.1], "range": [1.5, 1.2, 1.0], "range_without_RPBE": [1.0, 0.8, 0.6]}}, "from_the_gas": {"about": "Of an ideal gas that is trapped at every collision, and then either leaves or takes this step, on 15 sites a nm².", "collisions_per_site_and_s_at_10_Pa": [6600.0, 6000.0, 5500.0], "log10_chance_per_collision": {"rev-vdW-DF2": [0.0, 0.0, -0.1], "r²SCAN+rVV10": [0.0, -0.1, -0.4], "optB88-vdW": [0.0, 0.0, 0.0], "RPBE": [-10.7, -9.6, -8.8], "range": [10.7, 9.6, 8.8], "range_without_RPBE": [0.0, 0.1, 0.4]}}}, "in_rev-vdW-DF2": {"apart": {"SiCl3OH*": "Si to 1 Si; Cl to 1 Mo (×3)", "SiCl3*": "Cl to 1 Mo (×2); Si to 1 Mo and 1 Si", "OH*": "O to 1 Mo and 1 Si"}, "along_the_path": {"before": {"eV_against_the_top_on_the_structures_mesh": -0.77, "parting_O1–Si3_Å": 1.74, "bonded": "O to 1 Mo; Si to 1 Si; Cl to 1 Mo (×2)"}, "top": {"eV_against_the_top_on_the_structures_mesh": 0.0, "parting_O1–Si3_Å": 2.98, "bonded": "O to 1 Si; Si to 1 Si; Cl to 1 Mo (×2)"}, "after": {"eV_against_the_top_on_the_structures_mesh": -0.21, "parting_O1–Si3_Å": 3.8, "bonded": "O to 1 Mo and 1 Si; Si to 1 Si; Cl to 1 Mo (×2)"}}, "at_the_top": {"bonds_to_the_slab_Å": {"O1–Si(s)": [1.73], "Si3–Si(s)": [2.35], "Cl4–Mo(s)": [2.75], "Cl5–Mo(s)": [2.66]}, "own_bonds_Å": {"O1–H2": 0.98, "Si3–Cl4": 2.17, "Si3–Cl5": 2.21, "Si3–Cl6": 2.08}, "bader_charge_e": -1.33, "bader_charges_e": {"O1": -1.34, "H2": 0.54, "Si3": 1.56, "Cl4": -0.69, "Cl5": -0.69, "Cl6": -0.72}, "work_function_eV": {"clean": 4.45, "with_it": 4.64}, "d_band_centre_of_the_bonded_atoms_when_clean_eV": -0.11, "largest_move_of_a_slab_atom_Å": 0.3, "wavenumbers_cm-1": "79i 48 63 67 96 129 142 161 176 193 216 360 395 406 519 545 798 3603", "structure_Å": "O1 0.00 0.00 2.01; H2 0.62 -0.65 2.40; Si3 1.68 2.43 2.41; Cl4 -0.36 3.12 2.66; Cl5 3.01 4.18 2.56; Cl6 2.16 1.39 4.15; Si(s) 0.16 0.21 0.30; Si(s) 1.87 2.07 0.10; Mo(s) -0.72 2.72 -0.05; Mo(s) 3.55 4.22 -0.04"}}, "run_times": ["a search for a fragment's poses with the learned potential PET-MAD (90 atoms): 1,211 s on 16 vCPUs (Intel Xeon).", "a search for a step's saddles with the learned potential PET-MAD (90 atoms): 2,257 s on 16 vCPUs (AMD EPYC).", "rev-vdW-DF2 search for a saddle and its ends in our DFT code, with the learned potential PET-MAD choosing the steps, 2 runs (90 atoms): 572 to 729 s each on 16 vCPUs (AMD EPYC, Intel Xeon).", "rev-vdW-DF2 relaxation of a slab in our DFT code (84 atoms): 23 s on 16 vCPUs (AMD EPYC).", "rev-vdW-DF2 single point on a slab in our DFT code, with a search for lower electronic states, 3 runs (84 to 90 atoms): 23 to 313 s each on 16 vCPUs (AMD EPYC).", "r²SCAN+rVV10 single point on a slab in our DFT code, with a search for lower electronic states, 2 runs (84 to 90 atoms): 89 to 230 s each on 16 vCPUs (AMD EPYC, Intel Xeon).", "optB88-vdW single point on a slab in our DFT code, with a search for lower electronic states, 2 runs (84 to 90 atoms): 34 to 131 s each on 16 vCPUs (AMD EPYC, Intel Xeon).", "RPBE single point on a slab in our DFT code, with a search for lower electronic states, 2 runs (84 to 90 atoms): 32 to 37 s each on 16 vCPUs (AMD EPYC).", "searches for saddles and their ends with a learned potential, and not DFT (90 atoms): 21 s on one shared H100.", "rev-vdW-DF2 force constants of an adsorbate by finite differences in our DFT code (90 atoms): 576 s on 16 vCPUs (Intel Xeon)."]}